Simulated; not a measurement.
{"formula": "SnGe2F8", "space_group": "C2/m", "property": "refractive index and optical absorption", "method": {"name": "r²SCAN+rVV10 by independent particles, moved to HSE06's gap, without excitons, local fields, phonons or spin–orbit coupling", "program": "dft", "known_error": "In our tests on 54 crystals with direct gaps over 1.2 eV, it missed the refractive index measured below the gap by 3% on average, while Abbe numbers were about a quarter too high, and absorption near the edge was often only half the measured."}, "notes": ["Local fields would lower the index and the absorption most for light polarised perpendicular to its layers. In our tests on four layered semiconductors, that index less the one within the layers was 0.2 to 0.6 too high, so a large birefringence may be half the real one, and a small one many times too small or of the wrong sign.", "The onsets rest on HSE06's gap, which is too narrow in such halides, and leave out excitons, which lower a real edge and so take back part of that error. In our tests on five, that gap lay from 1.5 eV under the measured edge of absorption to 0.3 above it.", "Coordinates of k are in the reciprocal axes of the conventional cell.", "The remaining notes are on the crystal's structure and ground state.", "The gap of a halide in r²SCAN+rVV10 is typically 25 to 35% too narrow, by our tests."], "values": {"refractive_index_at_long_wavelengths": 1.65, "electronic_permittivity": 2.72, "refractive_index_at_589_nm": 1.68, "refractive_index_at_589_nm_by_polarisation": {"perpendicular to the ab plane": 1.62, "along a": 1.7, "along b": 1.71}, "birefringence_at_long_wavelengths": 0.071, "birefringence_at_589_nm": 0.083, "abbe_number": 30, "onset_of_direct_absorption_at_1_per_μm_eV": 4.79, "onset_above_band_gap_eV": 0.11, "onset_of_direct_absorption_at_10_per_μm_eV": 5.31, "direct_absorption_at_589_nm_per_μm": 0, "efficiency_of_an_ideal_solar_cell_0.5_μm_thick_by_direct_absorption_percent": 0.0}, "structure": {"cell": {"a": 9.178, "b": 7.176, "c": 5.093, "beta": 104.31}, "sites": [["Sn", "2a", 0, 0, 0], ["Ge", "4i", 0.3565, 0, 0.7203], ["F", "4i", 0.1292, 0, 0.738], ["F", "4i", 0.3864, 0, 0.0905], ["F", "8j", 0.1273, 0.1941, 0.218]], "relaxed_in": "r²SCAN+rVV10", "starting_structure": "a calculated one from the Alexandria database"}, "ground_state": {"method": "r²SCAN+rVV10", "program": "dft", "energy_above_hull_meV_per_atom": 88, "magnetic_order": "none"}, "notes_on_the_results": {"notes": ["Every transition is moved up by 0.85 eV, which makes the least direct gap 4.79 eV, as in HSE06. The band gap in HSE06 is 4.68 eV, and without phonons nothing is absorbed between the two.", "The transition across r²SCAN+rVV10's least direct gap, at a point near k = (0.01, 0.5, 0.01), is weak: its Kane energy 2|p|²/m is 0.82 eV, as a mean over polarisations. The first transition at that point whose mean Kane energy is 1 eV or more lies 0.99 eV higher.", "The polarisations' onsets lie close together: their spread, from where one reaches 1 per μm to where all do, is 0.05 eV.", "Up to 12 eV, the mean ε₂, smoothed, has peaks of 2.8 at 5.7 eV, 3.2 at 7.7 eV, 2.3 at 8.8 eV and 2.4 at 10.7 eV."]}, "run_times": {"this_property": ["HSE06 single point with band energies (11 atoms, 36 k-points, bands at 6 k-points): 23 s on 16 vCPUs (AMD EPYC).", "r²SCAN+rVV10 single point with independent-particle optics, 2 runs (11 atoms, 105 k-points): 18 s (1 k-point for the optics, 20 empty bands) and 8.7 min (35 empty bands) on 4 vCPUs (AMD EPYC).", "Together these used 42 vCPU-minutes."]}}